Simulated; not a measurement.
{"formula": "YScRhCu", "space_group": "F-43m", "property": "Bader charges", "method": {"name": "r²SCAN, with Bader's analysis of the density", "program": "our DFT code", "known_error": "In our tests on over 100 crystals, our DFT code's and VASP's mean charges of an element differed by 0.01 e in the median, and by about 0.3 e at most, in perchlorates, where our DFT code's match a calculation with all the electrons."}, "notes": ["A Bader charge is not an oxidation state: in a salt it's usually smaller, and in an alloy it also counts how the atoms share the space.", "Our own script averages the atoms' charges, and gives any maximum of the density on a bond between two like atoms of a non-metal or metalloid to those atoms.", "Electrons between the atoms, as in an electride, count as an atom's unless the density has a maximum there."], "values": {"mean_charges_e": {"Y": 1.58, "Sc": 1.52, "Rh": -1.99, "Cu": -1.11}, "mean_basin_volumes_Å3": {"Y": 14.7, "Sc": 11.6, "Rh": 27.5, "Cu": 20.6}}, "structure": {"cell": {"a": 6.676}, "sites": [["Y", "4a", 0, 0, 0], ["Sc", "4b", 0.5, 0.5, 0.5], ["Rh", "4c", 0.25, 0.25, 0.25], ["Cu", "4d", 0.75, 0.75, 0.75]], "relaxed_in": "r²SCAN", "starting_structure": "a calculated one from the Alexandria database"}, "ground_state": {"method": "r²SCAN", "program": "our DFT code", "energy_above_hull_meV_per_atom": 89, "magnetic_order": "none"}, "run_times": {"this_property": ["Our DFT code, r²SCAN single point with Bader charges (4 atoms, 14×14×14 k-mesh): 22 s on 4 vCPUs (Intel Xeon)."]}}